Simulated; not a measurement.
{"formula": "Rb2MnInBr6", "space_group": "Fm-3m", "property": "electric field gradients and quadrupole couplings", "method": {"name": "r²SCAN+U+rVV10 (U = 1.7 eV on Mn)", "program": "dft", "known_error": "In our tests on 74 crystals, none a known magnet or with a U, 83 quadrupole couplings lay typically 10% from the measured ones, but small ones can be far off, and in four salts with nearly degenerate d orbitals Fe's Mössbauer splittings were mostly 1.6 to 3 times too large."}, "notes": ["The gradients are for atoms at rest. Vzz is the tensor's principal value of largest size. A coupling is the size of eQVzz/h, for the isotope's tabulated quadrupole moment Q (Stone, IAEA, INDC(NDS)-0833, 2021).", "Spin–orbit coupling is left out, which can move the gradients at and beside In. In our tests it moved some heavy elements' by next to nothing, and Bi's in Bi₂Se₃ by over half.", "The remaining notes are on the crystal's structure and ground state.", "r²SCAN+U+rVV10 can choose the wrong magnetic order, or give one to a crystal that really has none."], "caution": "Some of these results are doubtful; see the notes after them.", "values": {"sites": {"Rb": {"Vzz_1e21_V_per_m2": 0.45, "asymmetry": 0.0, "isotope": "87Rb", "quadrupole_coupling_size_MHz": 1.45, "highest_NQR_line_MHz": 0.723}, "Mn": {"Vzz_1e21_V_per_m2": null}, "In": {"Vzz_1e21_V_per_m2": -0.79, "asymmetry": 0.0, "isotope": "115In", "quadrupole_coupling_size_MHz": 14.7, "highest_NQR_line_MHz": 2.46}, "Br": {"Vzz_1e21_V_per_m2": 28.5, "asymmetry": 0.0, "Vzz_axis": "along ⟨100⟩ (along its bonds to In and Mn)", "isotope": "79Br", "quadrupole_coupling_size_MHz": 213, "highest_NQR_line_MHz": 106}}}, "structure": {"cell": {"a": 10.948}, "sites": [["Rb", "8c", 0.25, 0.25, 0.25], ["Mn", "4a", 0, 0, 0], ["In", "4b", 0.5, 0.5, 0.5], ["Br", "24e", 0.2422, 0, 0]], "relaxed_in": "r²SCAN+U+rVV10 (U = 1.7 eV on Mn)", "starting_structure": "a calculated one from the Open Quantum Materials Database"}, "ground_state": {"method": "r²SCAN+U+rVV10", "program": "dft", "energy_above_hull_meV_per_atom": 73, "magnetic_order": "antiferromagnetic"}, "notes_on_the_results": {"notes": ["In 10²¹ V/m², Vzz comes out as +0.21 (asymmetry 0.00) at Mn. That isn't given as a value, since it changes much with the k-points.", "Among the atoms of Br, Vzz lies along 6 different directions.", "By Löwdin's projections, Br's p orbital along the axis of Vzz holds 1.68 electrons, and the two across it 1.94 each on average. These counts move charge from anions to cations, so they compare only between sites with like neighbours, and to about 0.03 electron. In our tests such counts followed large changes of a gradient, but not always those of about 10%.", "At Rb and In, a coarser mesh of k-points may change the gradient by up to a quarter, or by 0.04 × 10²¹ V/m² where it is small.", "The gradients are those of the magnetic state, whose order, uneven filling of the orbitals or slight distortion can give a site a gradient or an asymmetry that the structure's symmetry forbids. Where it makes a site's atoms differ, the largest is given. Vzz runs from +22.2 to +28.5 at Br, from −0.37 to +0.45 at Rb and from −0.79 to +0.78 at In. An NQR line leaves out the hyperfine field of that order, which would split it.", "The remaining notes are on the crystal's structure and ground state.", "In its magnetic order, a distortion strains the crystal by up to 0.4% and shifts atoms by up to 0.09 Å, which is averaged out in the structure that is given.", "The electrons with a U may settle in several states, and this is the lowest that a search found in this cell.", "The crystal comes out as a metal with its U, which suits insulators: a U favours moments, and an order of charges or orbitals that would open a gap can be missed."]}, "run_times": {"this_property": ["r²SCAN+U+rVV10 single point with electric field gradients, 2 runs (40 atoms, spin-polarised): 62 s (49 k-points) and 89 s (100 k-points) on 16 vCPUs (Intel Xeon).", "r²SCAN+U+rVV10 single point (40 atoms, 128 k-points, spin-polarised): 4.6 min on 16 vCPUs (Intel Xeon).", "Together these used 1.9 vCPU-hours."]}}